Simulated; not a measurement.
{"formula": "MoBr3", "space_group": "P6_3/mcm", "property": "relaxed structure and formation energy", "method": {"name": "r²SCAN+U+rVV10 (U = 2.7 eV on Mo)", "program": "dft", "known_error": "On oxides and halides with a U in our tests, it missed measured formation enthalpies by 0.03 eV per atom and volumes by 2% on average. Its competing phases and elements may have used any of our builds. Put on one zero, their energies agreed within 0.13 meV per atom in nine of ten, but about one magnetic run in fifty ended in another state."}, "notes": ["The hull is built from a list of measured and predicted phases of these elements, in the same method. Most of those were relaxed by a learned potential and then loosely by DFT, which in a few left the potential's cell as it was.", "The energies of the metals with a U, and of O₂, F₂ and Cl₂, each have a shift that is fitted to measured formation enthalpies.", "The formation energy is relative to Mo's fitted energy and solid Br₂.", "A real form can lie above another if it is made at high pressure or temperature. DFT can also misrank two forms, as r²SCAN puts rutile above anatase, and hcp Co above bcc.", "r²SCAN+U+rVV10 can choose the wrong magnetic order, or give one to a crystal that really has none."], "caution": "Some of these results are doubtful; see the notes after them.", "structure": {"cell": {"a": 6.558, "c": 6.422}, "sites": [["Mo", "2b", 0, 0, 0], ["Br", "6g", 0.3158, 0, 0.25]], "relaxed_in": "r²SCAN+U+rVV10 (U = 2.7 eV on Mo)", "before_relaxation": {"source": "a measured one from the Crystallography Open Database", "space_group": "Pmmn", "origin_choice": 2, "cell": {"a": 6.077, "b": 11.442, "c": 6.605}, "sites": [["Mo", "4f", 0.0135, 0.25, 0.2461], ["Br", "2a", 0.25, 0.25, 0.9273], ["Br", "2b", 0.25, 0.75, 0.4427], ["Br", "4e", 0.25, 0.0896, 0.4069], ["Br", "4e", 0.25, 0.5955, 0.9082]]}}, "values": {"formation_energy_eV_per_atom": -0.864, "energy_above_hull_meV_per_atom": 31, "band_gap_eV": 3.14, "gap_is_direct": false, "least_direct_gap_eV": 3.32, "density_g_per_cm3": 4.66, "volume_Å3_per_atom": 29.9, "magnetic_order": "antiferromagnetic", "kind_of_order_is_decided_in_this_method": true, "net_moment_μB_per_formula_unit": 0.0, "dimensions_of_bonding": 1, "is_polar": false, "nearest_neighbours_Å": {"Mo–Br": 2.62}, "neighbours": {"Mo": "6 Br at 2.62 Å and 2 Mo at 3.21 Å [MoBr₆ octahedron, angles 86 to 94°]", "Br": "2 Mo at 2.62 Å (76° apart)"}, "lowest_mixture_of_other_formulas": [{"formula": "MoBr4", "space_group": "P2/c", "share_of_atoms": 0.938, "formation_energy_eV_per_atom": -0.636, "structure_is_by_analogy": true}, {"formula": "Mo", "share_of_atoms": 0.062}], "energy_above_that_mixture_meV_per_atom": -269}, "measured": ["Measured at 298 K, in space group Pmmn: a = 6.077 Å, b = 11.442 Å and c = 6.605 Å (Merlino et al., Chemistry of Materials, 2004; COD 4000455). The relaxed volume is 4.2% larger. The relaxed crystal is more symmetric than the measured one: its cell's shape differs by strains of up to 4.2%, and its atoms are displaced by up to 0.09 Å. The measured crystal has twice as many atoms in its primitive cell.", "Measurements find no magnetic order, at 5 K, by inelastic neutron scattering, on a powder, for the crystal whose published structure has space group Pmmn (with a spin-singlet ground state; Teeter et al., arXiv:2510.12613, 2025).", "Measured: density 4.89 g/cm³ (hexagonal, 298 K).", "Measured on MoBr3 (phase not stated): formation enthalpy -284 kJ/mol (298 K).", "Measured on MoBr3 (phase not stated): formation enthalpy -283.7 kJ/mol (298.15 K, equilibrium measurements).", "Measured on MoBr3 (Pmmn): volume 28.70 Å³/atom (298 K, diffraction).", "Measured on MoBr3 (Pmmn): volume 28.53 Å³/atom (diffraction)."], "notes_on_the_results": {"notes": ["DFT reaches this structure both by itself and after a learned potential has taken the relaxation's first steps. No distortion of lower symmetry was looked for, except any that an order of spins or orbitals brings, so the crystal may be unstable against one.", "The crystal's relaxation began in space group Pmmn with 16 atoms in the primitive cell, and ended within 0.03 Å of the higher symmetry of space group P6_3/mcm.", "Through its 6 Br, Mo shares faces with 2 Mo.", "The strongest bonds, judged by their lengths, form chains, and the shortest contact between those is Br–Br at 3.89 Å.", "The crystal lies 31 meV per atom above another structure of this formula, one built by analogy with a form of CrBr₃, in space group R-3. That structure has a formation energy of −0.895 eV per atom and 29.1 Å³ per atom, and is listed with 8 atoms in its primitive cell. On its own mesh of k-points, that structure's gap is 2.9 eV in r²SCAN+U+rVV10 (a full calculation may find another magnetic order, and a gap that differs by about 1 eV).", "The relaxed crystal is itself among the listed phases, one from the Materials Project, and the Materials Project or the COD lists a sample in its space group.", "The lowest calculated mixture of competing phases rests on the fitted energy of Mo, with which that metal's compounds are usually off by 0.1 eV for each of its atoms, and seldom by over 0.3. Alloys and other metal-rich compounds of Mo are left out in r²SCAN+U+rVV10, and one of them might lower the mixture.", "Occupations of the d shells' natural orbitals, out of 1 for each spin, with U = 2.7 eV on Mo: Mo, majority 0.99 × 2, 0.96, 0.40 × 2 and minority 0.31 × 2, 0.13, 0.09 × 2.", "The band gap is indirect, from A to Γ. The least direct gap lies at a point near k = (0.1, 0.04, 0.03). Here k is in the reciprocal axes of the conventional cell.", "A U works against bonds between atoms of Mo or W, and favours moments in their place. In our tests the U stretched the Mo–Mo pairs of four halides 0.6 to 0.7 Å beyond their measured lengths, which r²SCAN alone missed by 0.2 to 0.3. It stretched two other crystals' by 0.2, and left several as they were. In this crystal, atoms of Mo or W have moments, and their polyhedra share edges or faces. Not all such neighbours really bond. But if these do, their moments, their couplings and the gap may be false, and a form with shorter bonds may be more stable.", "The gap in r²SCAN+U+rVV10 may be too narrow, but a U on Mo or W can also open a gap in a crystal that is really a metal."]}, "run_times": {"relaxation_and_ground_state": ["r²SCAN+U+rVV10 single point, 18 runs (16 atoms): from 7 s (18 k-points, light settings) to 36 s (24 k-points, spin-polarised) on 4 vCPUs (AMD EPYC), summing to 5.7 min.", "r²SCAN+U+rVV10 single point, 9 runs (spin-polarised): from 10 s (8 atoms, 180 k-points) to 17 s (32 atoms, 16 k-points, light settings) on 16 vCPUs (AMD EPYC), summing to 2.0 min.", "r²SCAN+U+rVV10 search for the lowest filling of the orbitals, 2 runs (16 atoms, 8 k-points, spin-polarised, light settings): 4.2 to 4.7 min each on 4 vCPUs (AMD EPYC).", "r²SCAN+U+rVV10 relaxation, 8 runs (16 atoms, spin-polarised): from 9 s (18 k-points, 2 steps) to 34 s (24 k-points, 12 steps) on 16 vCPUs, summing to 2.2 min.", "r²SCAN+U+rVV10 single point with band energies, 6 runs (8 atoms, 180 k-points, spin-polarised): from 7 s (bands at 15 k-points) to 15 s (bands at 100 k-points) on 16 vCPUs (AMD EPYC), summing to 63 s.", "Together these used 2.4 vCPU-hours."]}}